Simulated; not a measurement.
{"formula": "CaLaMo2O6", "space_group": "Pm", "property": "relaxed structure and formation energy", "method": {"name": "r²SCAN+U (U = 2.7 eV on Mo)", "program": "our DFT code", "known_error": "On oxides and halides with a U in our tests, it missed measured formation enthalpies by 0.03 eV per atom and volumes by 1% on average. Its competing phases and elements may have used any of our builds. Put on one zero, their energies agreed within 0.13 meV per atom in nine of ten, but about one magnetic run in fifty ended in another state."}, "notes": ["A learned potential took the relaxation's first steps, and DFT finished it. No distortion of lower symmetry was looked for, except any that an order of spins or orbitals brings, so the crystal may be unstable against one.", "The hull is built from a list of measured and predicted phases of these elements, in the same method. Most of those were relaxed by a learned potential and then loosely by DFT, which in a few left the potential's cell as it was.", "The energies of the metals with a U, and of O₂, F₂ and Cl₂, each have a shift that is fitted to measured formation enthalpies.", "A label such as Ca1 counts that element's sites, in the structure's order.", "The formation energy is relative to fcc Ca, double hcp La, Mo's fitted energy and O₂'s fitted energy.", "In r²SCAN+U, our DFT code puts Mo₂O₃, of which our lists have no measured sample, 0.2 eV per Mo below a mixture of Mo and MoO₂, with the metal at its fitted energy. VASP, whose U acts on other orbitals, puts it 0.1 eV above. So the energy of a reaction in which trivalent Mo changes its valence is unsure by a few tenths of an eV per Mo, which can bear on the energy above the hull. The U also works against Mo–Mo bonds, and removes the pairs of MoO₂'s measured structure.", "Its gap is called direct or indirect in the zone of the magnetic cell, which is twice as large as the crystal's primitive cell and folds its bands.", "The gap in r²SCAN+U may be too narrow, but a U on Mo or W can also open a gap in a crystal that is really a metal.", "r²SCAN+U can choose the wrong magnetic order, or give one to a crystal that really has none.", "With a U, an order of the d orbitals can distort a crystal far more than it really does."], "caution": "Some of these results are doubtful; see the notes after them.", "structure": {"cell": {"a": 5.556, "b": 8.093, "c": 5.689, "beta": 90.42}, "sites": [["Ca", "1a", 0, 0, 0], ["Ca", "1b", 0.4977, 0.5, 0.3966], ["La", "1a", 0.4814, 0, 0.4959], ["La", "1b", 0.9771, 0.5, 0.9053], ["Mo", "2c", 0.4853, 0.2493, 0.95], ["Mo", "2c", 0.9858, 0.2506, 0.4489], ["O", "1a", 0.5889, 0, 0.9151], ["O", "1a", 0.8933, 0, 0.4076], ["O", "1b", 0.0898, 0.5, 0.4852], ["O", "1b", 0.3922, 0.5, 0.9892], ["O", "2c", 0.1779, 0.1945, 0.7395], ["O", "2c", 0.2729, 0.2001, 0.2481], ["O", "2c", 0.693, 0.3013, 0.647], ["O", "2c", 0.7871, 0.3039, 0.1632]], "relaxed_in": "r²SCAN+U (U = 2.7 eV on Mo)", "before_relaxation": {"source": "a guess, made by putting other elements into another crystal's structure, and relaxing or resizing it with learned potentials", "space_group": "Pmn2_1", "cell": {"a": 7.847, "b": 5.709, "c": 5.473}, "sites": [["Ca", "2a", 0, 0.1926, 0], ["La", "2a", 0, 0.6955, 0.4727], ["Mo", "4b", 0.2496, 0.2477, 0.487], ["O", "2a", 0, 0.2647, 0.5711], ["O", "2a", 0, 0.7717, 0.9147], ["O", "4b", 0.2071, 0.4539, 0.1851], ["O", "4b", 0.2111, 0.9616, 0.2802]]}}, "values": {"formation_energy_eV_per_atom": -2.787, "energy_above_hull_meV_per_atom": 9, "band_gap_eV": 1.2, "gap_is_direct": false, "least_direct_gap_eV": 1.32, "density_g_per_cm3": 6.06, "volume_Å3_per_atom": 12.79, "magnetic_order": "antiferromagnetic", "kind_of_order_is_decided_in_this_method": true, "net_moment_μB_per_formula_unit": 0.0, "dimensions_of_bonding": 3, "is_polar": true, "nearest_neighbours_Å": {"Mo–O": 2.0, "Ca–O": 2.33, "La–O": 2.35}, "neighbours": {"Ca1 and Ca2": "8 O at 2.33 to 2.89 Å [1 more O at 3.31 to 3.32 Å]", "La1 and La2": "8 O at 2.35 to 2.87 Å [2 more O at 3.29 to 3.36 Å]", "Mo1": "6 O (4 at 2.11, 1 at 2.12 and 1 at 2.13 Å) [MoO₆ octahedron, angles 86 to 94°]", "Mo2": "6 O at 2.00 to 2.11 Å [MoO₆ octahedron, angles 86 to 93°]", "O1, O2, O3 and O4": "2 Mo at 2.11 Å (146 to 149° apart), 1 Ca at 2.33 to 2.40 Å and 1 La at 2.35 to 2.48 Å", "O5 and O7": "2 Mo at 2.01 to 2.13 Å (147 to 149° apart), 1 Ca at 2.38 to 2.40 Å and 2 La at 2.68 to 2.87 Å", "O6 and O8": "2 Mo at 2.00 to 2.11 Å (148 to 150° apart), 1 La at 2.41 to 2.43 Å and 2 Ca at 2.62 to 2.89 Å"}, "shortest_distances_of_other_pairs_Å": {"Ca–Mo": 3.25, "La–Mo": 3.28, "Ca–La": 3.87, "Mo–Mo": 3.96}, "lowest_mixture_of_other_formulas": [{"formula": "CaMoO3", "space_group": "P2_1/c", "share_of_atoms": 0.5, "formation_energy_eV_per_atom": -2.637, "structure_is_from": "the Materials Project"}, {"formula": "LaMoO3", "space_group": "Pnma", "share_of_atoms": 0.5, "formation_energy_eV_per_atom": -2.956, "structure_is_by_analogy": true}], "energy_above_that_mixture_meV_per_atom": 9}, "notes_on_the_results": {"notes": ["The crystal's relaxation began in space group Pmn2_1 with 20 atoms in the primitive cell, and didn't keep that symmetry.", "Through its 8 O, each Ca shares faces with 2 Mo, edges with 4 La and 4 Mo, and corners with 4 Ca, 2 La and 2 Mo. Through its 8 O, each La shares faces with 2 Mo, edges with 4 Ca and 4 Mo, and corners with 2 Ca, 4 La and 2 Mo. Through its 6 O, each Mo shares faces with 1 Ca and 1 La, edges with 2 Ca and 2 La, and corners with 1 Ca, 1 La and 6 Mo (Mo–O–Mo 146 to 150°).", "Another structure of this formula, one built by analogy with a form of CaPrMo₂O₆, in space group Pc, lies 3 meV per atom below the crystal, which counts as a tie, and has nearly the same volume.", "Occupations of the d shells' natural orbitals, out of 1 for each spin, with U = 2.7 eV on Mo: Mo2, majority 0.98, 0.97, 0.37, 0.32 × 2 and minority 0.33, 0.31, 0.23, 0.18, 0.16; Mo1, majority 0.97 × 2, 0.94, 0.30, 0.29 and minority 0.27, 0.25, 0.14, 0.12, 0.11.", "The electrons with a U may settle in several states, and this is the lowest that a search found in this cell. The orbitals with a U have less symmetry than the starting structure, and the atoms were free to follow."]}, "run_times": {"relaxation_and_ground_state": ["The learned potential PET-MAD, first guess at the structure, which DFT may not use (20 atoms): 15 s on 4 vCPUs (AMD EPYC).", "Our DFT code, r²SCAN+U single point, 10 runs (20 atoms): from 26 s (96 k-points, light settings) to 88 s (36 k-points, spin-polarised) on 4 vCPUs (Intel Xeon), summing to 7.5 min.", "Our DFT code, r²SCAN+U single point, 62 runs (spin-polarised): from 16 s (40 atoms, 16 k-points, light settings) to 3.7 min (40 atoms, 48 k-points, light settings) on 16 vCPUs, summing to 50 min.", "Our DFT code, r²SCAN+U search for the lowest filling of the orbitals, 3 runs (spin-polarised, light settings): from 1.8 min (40 atoms, 8 k-points) to 7.8 min (20 atoms, 12 k-points) on 4 vCPUs (Intel Xeon), summing to 13 min.", "Our DFT code, r²SCAN+U relaxation, 15 runs (spin-polarised): from 55 s (20 atoms, 72 k-points, 8 steps) to 17 min (40 atoms, 96 k-points, 12 steps) on 16 vCPUs (Intel Xeon), summing to 67 min.", "Our DFT code, r²SCAN+U single point, 4 runs (spin-polarised, light settings): from 42 s (20 atoms, 96 k-points) to 5.8 min (40 atoms, 48 k-points) on 16 vCPUs (Intel Xeon), summing to 8.3 min.", "Our DFT code, r²SCAN+U single point with band energies, 3 runs (40 atoms, 90 k-points, spin-polarised): from 79 s (bands at 20 k-points) to 2.6 min (bands at 39 k-points) on 16 vCPUs (Intel Xeon), summing to 6.5 min.", "Together these used 36 vCPU-hours."]}}